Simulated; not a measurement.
{"series": "The ions of TiF(OH)ₙ, in the gas", "what_changes": "the number of OH ligands, n", "about": "These values are gathered from the members' own records, and the series may have further members that aren't given here. A pair of members is compared in the methods that have both. The methods disagree on it if two put it in opposite orders, each by more than any stated margin, and it's otherwise too close to tell if one is within that margin. Signs are counted likewise. A percentage is null where the mean size is within the margin. Agreement between methods doesn't show that they're right.", "quantities": [{"quantity": "the vertical ionisation energy, in eV", "methods_and_checks": ["Single points in PySCF, in a triple-zeta basis with diffuse functions (quadruple zeta for CCSD(T)), on ωB97X-D3(BJ) structures, with a shared spin–orbit shift and, unless the value is vertical, zero-point energy. A member may never have been made. The check that follows covers only the members that are marked as within it. On 24 measured vertical ionisation energies of transition metals' compounds (d⁰ and d¹⁰ halides and oxides, metallocenes and two carbonyls), ωB97M-V is off by a mean of 0.22 eV (2.3%), which passes the limit of 5% that was set beforehand, as do its trends."], "members": [{"member": "TiF", "note": "It's within the check.", "ωB97M-V": 6.87, "PBE0-D3(BJ)": 7.07, "r²SCAN-D4": 7.19, "B2GP-PLYP-D3(BJ)": 6.93, "CCSD(T)": 6.96}, {"member": "TiF(OH)", "ωB97M-V": 7.44, "PBE0-D3(BJ)": 7.51, "r²SCAN-D4": 7.48, "B2GP-PLYP-D3(BJ)": 7.47, "CCSD(T)": 7.49}, {"member": "TiF(OH)2", "note": "CCSD(T) is unsure, since its triples move it by 0.61 eV for this value.", "ωB97M-V": 8.4, "PBE0-D3(BJ)": 8.31, "r²SCAN-D4": 7.99, "B2GP-PLYP-D3(BJ)": 8.17, "CCSD(T)": 8.25}, {"member": "TiF(OH)3", "ωB97M-V": 12.08, "PBE0-D3(BJ)": 11.68, "r²SCAN-D4": 11.33, "B2GP-PLYP-D3(BJ)": 12.05, "CCSD(T)": 12.13}], "agreement": {"margin": 0.05, "all methods": {"on_each_member's_sign": {"agree": 4, "disagree": 0}, "on_each_pair's_order": {"agree": 6, "disagree": 0}}, "PBE0-D3(BJ) against ωB97M-V": {"on_each_member's_sign": {"agree": 4, "disagree": 0}, "on_each_pair's_order": {"agree": 6, "disagree": 0}, "mean_difference": -0.055, "mean_absolute_difference_as_percent_of_the_mean_size": 2.2, "mean_absolute_difference_in_changes_between_members_as_percent_of_their_mean_size": 11.8}, "r²SCAN-D4 against ωB97M-V": {"on_each_member's_sign": {"agree": 4, "disagree": 0}, "on_each_pair's_order": {"agree": 6, "disagree": 0}, "mean_difference": -0.2, "mean_absolute_difference_as_percent_of_the_mean_size": 4.4, "mean_absolute_difference_in_changes_between_members_as_percent_of_their_mean_size": 22.1}, "B2GP-PLYP-D3(BJ) against ωB97M-V": {"on_each_member's_sign": {"agree": 4, "disagree": 0}, "on_each_pair's_order": {"agree": 6, "disagree": 0}, "mean_difference": -0.0425, "mean_absolute_difference_as_percent_of_the_mean_size": 1.0, "mean_absolute_difference_in_changes_between_members_as_percent_of_their_mean_size": 5.6}, "CCSD(T) against ωB97M-V": {"on_each_member's_sign": {"agree": 4, "disagree": 0}, "on_each_pair's_order": {"agree": 6, "disagree": 0}, "mean_difference": 0.01, "mean_absolute_difference_as_percent_of_the_mean_size": 1.0, "mean_absolute_difference_in_changes_between_members_as_percent_of_their_mean_size": 4.3}}}, {"quantity": "the adiabatic ionisation energy, in eV", "methods_and_checks": ["Single points in PySCF, in a triple-zeta basis with diffuse functions (quadruple zeta for CCSD(T)), on ωB97X-D3(BJ) structures, with a shared spin–orbit shift and, unless the value is vertical, zero-point energy. A member may never have been made. Each ion has the lowest form that any start reached. Other isomers weren't searched for, and may lie lower. The check that follows covers only the members that are marked as within it. On 23 measured adiabatic ionisation energies of transition metals' compounds (small oxides, carbonyls, Cp compounds and three monofluorides), ωB97M-V is off by a mean of 0.22 eV (2.9%), which passes the limit of 5% that was set beforehand, as do its trends."], "members": [{"member": "TiF", "ωB97M-V": 6.82, "PBE0-D3(BJ)": 7.0, "r²SCAN-D4": 7.13, "B2GP-PLYP-D3(BJ)": 6.89, "CCSD(T)": 6.93}, {"member": "TiF(OH)", "ωB97M-V": 7.25, "PBE0-D3(BJ)": 7.3, "r²SCAN-D4": 7.3, "B2GP-PLYP-D3(BJ)": 7.3, "CCSD(T)": 7.31}, {"member": "TiF(OH)2", "ωB97M-V": 8.06, "PBE0-D3(BJ)": 7.94, "r²SCAN-D4": 7.69, "B2GP-PLYP-D3(BJ)": 7.89, "CCSD(T)": 7.97}, {"member": "TiF(OH)3", "ωB97M-V": 10.85, "PBE0-D3(BJ)": 10.76, "r²SCAN-D4": 10.71, "B2GP-PLYP-D3(BJ)": 10.84, "CCSD(T)": 10.91}], "agreement": {"margin": 0.05, "all methods": {"on_each_member's_sign": {"agree": 4, "disagree": 0}, "on_each_pair's_order": {"agree": 6, "disagree": 0}}, "PBE0-D3(BJ) against ωB97M-V": {"on_each_member's_sign": {"agree": 4, "disagree": 0}, "on_each_pair's_order": {"agree": 6, "disagree": 0}, "mean_difference": 0.005, "mean_absolute_difference_as_percent_of_the_mean_size": 1.3, "mean_absolute_difference_in_changes_between_members_as_percent_of_their_mean_size": 8.1}, "r²SCAN-D4 against ωB97M-V": {"on_each_member's_sign": {"agree": 4, "disagree": 0}, "on_each_pair's_order": {"agree": 6, "disagree": 0}, "mean_difference": -0.0375, "mean_absolute_difference_as_percent_of_the_mean_size": 2.6, "mean_absolute_difference_in_changes_between_members_as_percent_of_their_mean_size": 17.3}, "B2GP-PLYP-D3(BJ) against ωB97M-V": {"on_each_member's_sign": {"agree": 4, "disagree": 0}, "on_each_pair's_order": {"agree": 6, "disagree": 0}, "mean_difference": -0.015, "mean_absolute_difference_as_percent_of_the_mean_size": 0.9, "mean_absolute_difference_in_changes_between_members_as_percent_of_their_mean_size": 6.0}, "CCSD(T) against ωB97M-V": {"on_each_member's_sign": {"agree": 4, "disagree": 0}, "on_each_pair's_order": {"agree": 6, "disagree": 0}, "mean_difference": 0.035, "mean_absolute_difference_as_percent_of_the_mean_size": 1.0, "mean_absolute_difference_in_changes_between_members_as_percent_of_their_mean_size": 4.7}}}, {"quantity": "the adiabatic electron affinity, in eV", "methods_and_checks": ["Single points in PySCF, in a triple-zeta basis with diffuse functions (quadruple zeta for CCSD(T)), on ωB97X-D3(BJ) structures, with a shared spin–orbit shift and, unless the value is vertical, zero-point energy. A member may never have been made. Each ion has the lowest form that any start reached. Other isomers weren't searched for, and may lie lower. The check that follows covers only the members that are marked as within it. On 36 measured adiabatic electron affinities of transition metals' compounds (mostly oxides and carbonyls, with only two halides), ωB97M-V is off by a mean of 0.20 eV (9.8%), which passes the limit of 12% that was set beforehand, as do its trends."], "members": [{"member": "TiF", "ωB97M-V": 0.97, "PBE0-D3(BJ)": 0.8, "r²SCAN-D4": 0.72, "B2GP-PLYP-D3(BJ)": 0.91, "CCSD(T)": 1.08}, {"member": "TiF(OH)", "note": "In the reference determinant of B2GP-PLYP-D3(BJ), TiF(OH)⁻ is a mixture of spins (⟨S²⟩ is 1.01, against 0.75 for a pure doublet), which makes B2GP-PLYP-D3(BJ) less sure.", "ωB97M-V": 0.77, "PBE0-D3(BJ)": 0.56, "r²SCAN-D4": 0.53, "B2GP-PLYP-D3(BJ)": 0.63, "CCSD(T)": 0.79}, {"member": "TiF(OH)2", "note": "In the reference determinant of CCSD(T), TiF(OH)2⁻ is a mixture of spins (⟨S²⟩ is 0.47, against 0.00 for a pure singlet), which makes CCSD(T) less sure.", "ωB97M-V": 0.41, "PBE0-D3(BJ)": 0.29, "r²SCAN-D4": 0.35, "B2GP-PLYP-D3(BJ)": 0.34, "CCSD(T)": 0.41}, {"member": "TiF(OH)3", "ωB97M-V": 0.75, "PBE0-D3(BJ)": 0.56, "r²SCAN-D4": 0.24, "B2GP-PLYP-D3(BJ)": 0.58, "CCSD(T)": 0.62}], "agreement": {"margin": 0.05, "all methods": {"on_each_member's_sign": {"agree": 4, "disagree": 0}, "on_each_pair's_order": {"agree": 4, "disagree": 1, "too_close_to_tell": 1}}, "PBE0-D3(BJ) against ωB97M-V": {"on_each_member's_sign": {"agree": 4, "disagree": 0}, "on_each_pair's_order": {"agree": 5, "disagree": 0, "too_close_to_tell": 1}, "mean_difference": -0.172, "mean_absolute_difference_as_percent_of_the_mean_size": 23.8, "mean_absolute_difference_in_changes_between_members_as_percent_of_their_mean_size": 17.1}, "r²SCAN-D4 against ωB97M-V": {"on_each_member's_sign": {"agree": 4, "disagree": 0}, "on_each_pair's_order": {"agree": 4, "disagree": 1, "too_close_to_tell": 1}, "mean_difference": -0.265, "mean_absolute_difference_as_percent_of_the_mean_size": 36.6, "mean_absolute_difference_in_changes_between_members_as_percent_of_their_mean_size": 80.0}, "B2GP-PLYP-D3(BJ) against ωB97M-V": {"on_each_member's_sign": {"agree": 4, "disagree": 0}, "on_each_pair's_order": {"agree": 5, "disagree": 0, "too_close_to_tell": 1}, "mean_difference": -0.11, "mean_absolute_difference_as_percent_of_the_mean_size": 15.2, "mean_absolute_difference_in_changes_between_members_as_percent_of_their_mean_size": 23.5}, "CCSD(T) against ωB97M-V": {"on_each_member's_sign": {"agree": 4, "disagree": 0}, "on_each_pair's_order": {"agree": 5, "disagree": 0, "too_close_to_tell": 1}, "mean_difference": 0.0, "mean_absolute_difference_as_percent_of_the_mean_size": 9.0, "mean_absolute_difference_in_changes_between_members_as_percent_of_their_mean_size": 43.5}}}, {"quantity": "the peak of the total cross section for ionisation by electrons, in Å²", "methods_and_checks": ["The binary-encounter-Bethe (BEB) model, on PySCF's Hartree–Fock orbitals with its threshold moved to DFT's ionisation energy, or on G₀W₀'s levels from ωB97X-D3(BJ). Both have core potentials beyond Ne. On 1 measured peak cross section of a transition metal's compound, BEB on Hartree–Fock's levels is off by 0.30 Å² (2.0%), but that is too few to judge."], "members": [{"member": "TiF", "BEB on Hartree–Fock's levels": 5.04, "BEB on G₀W₀'s levels": 6.03}, {"member": "TiF(OH)", "BEB on Hartree–Fock's levels": 6.23, "BEB on G₀W₀'s levels": 7.44}, {"member": "TiF(OH)2", "BEB on Hartree–Fock's levels": 7.64, "BEB on G₀W₀'s levels": 9.05}, {"member": "TiF(OH)3", "BEB on Hartree–Fock's levels": 8.91, "BEB on G₀W₀'s levels": 10.7}], "agreement": {"BEB on G₀W₀'s levels against BEB on Hartree–Fock's levels": {"on_each_member's_sign": {"agree": 4, "disagree": 0}, "on_each_pair's_order": {"agree": 6, "disagree": 0}, "mean_difference": 1.35, "mean_absolute_difference_as_percent_of_the_mean_size": 19.4, "mean_absolute_difference_in_changes_between_members_as_percent_of_their_mean_size": 20.0}}}, {"quantity": "the mean static electronic polarisability, in Å³", "methods_and_checks": ["ωB97M-V without its VV10 term, in PySCF, with all electrons in x2c-TZVPPall and diffuse functions. The polarisability is the electronic part alone, from the dipole in small static fields. The check that follows covers only the members that are marked as within it. On 16 measured polarisabilities (of hydrides, halides, three metallocenes and OsO4), ωB97M-V is off by a mean of 0.31 Å³ (3.6%), which passes the limit of 6% that was set beforehand, as do its trends."], "members": [{"member": "TiF", "ωB97M-V": 13.3}, {"member": "TiF(OH)", "ωB97M-V": 8.52}, {"member": "TiF(OH)2", "ωB97M-V": 6.35}, {"member": "TiF(OH)3", "ωB97M-V": 7.18}]}]}